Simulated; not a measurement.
{"material": "CaPdSn2", "space_group": "Cmcm (63)", "method": "Plane-wave PAW DFT in our DFT code, on a perfect, fully ordered crystal, which may really be disordered, or stable only at another pressure or temperature. The main method, r²SCAN, relaxed it at 0 K within its space group, and searched its primitive cell for a lower electronic or magnetic state. Its Fermi surface is in r²SCAN, PBEsol, LAK (the meta-GGA of Lebeda, Aschebrock and Kümmel), HSE06 and r²SCAN with spin–orbit coupling, all from that structure and any moments, with no further search. Spin–orbit coupling is left out unless it's named. The interpolated bands were cut into sheets at a row of energies, for a thermal mean at 295 K, and Chambers's formula was summed over the electrons' semiclassical orbits on them, without magnetic breakdown. Except in any section on phonons, the scattering isn't calculated. Every state is assumed to have either the same mean free path λ or the same relaxation time, whose size then cancels from the weak-field Hall coefficient. In r²SCAN with spin–orbit coupling the sheets are the program's coarser ones, since the run with the usual ones failed. The Hall tensors for assumed scattering in r²SCAN with spin–orbit coupling, at 295 K, and any bands' parts of them, come instead from further runs, in which our own code summed the weak-field limit of Chambers's formula over the sheets' triangles, with no orbits. Those sheets were cut at the usual accuracy, though in r²SCAN with spin–orbit coupling without the program's optional refinement.", "definitions": "The Hall tensor R is that of E = (R B) × J, and is negative for electrons. Its mean is a third of its trace. The Hall density is 1/|eR|, from that mean, and counts the carriers only for a single round pocket. ρλ is the resistivity times an equal path, and its mean is that of the mean conductivity. The Hall mobility is the size of the mean R over the mean resistivity, so in an anisotropic metal it mixes directions. It's left out where the anisotropy is extreme, or puts it above the mobility for every choice of axes. The ballistic conductance is per area of the named plane. x lies along a, y in the plane of a and b, and z at right angles to both.", "tests": "Our tests, as shares of a Hall tensor's largest component (or of 0.5e-10 m³/C, if that is more), for assumed scattering: in the main method, finer meshes and sheets moved about 4,000 metals' tensors at 0 K by a median 0.3%, about one in 100 by over 10%, and the worst by 56%. Our own sum over the triangles stands in for the orbits where the usual sheets failed, where ρλ differs over tenfold between directions, or where the tensors at 0 and 295 K lie very far apart. In PBEsol, VASP with BoltzTraP2 repeated 131 cells of up to 8 atoms within a median 2.5% for equal paths and 5% for equal times, though a tenth were over about 20% off, and the worst 73%. The finer settings moved the mean transverse magnetoresistance at 100 T nm by a median 0.3% of itself and up to 20%, where it's over 0.001%. HSE06's k-mesh is twice as coarse as the others', and neither it nor the phonons' meshes were tested.", "lab_check": "Our Hall coefficients missed their lab check, which was fixed beforehand for equal paths. In 15 nonmagnetic compounds at room temperature, two of them silicides and none an aluminide, the main method's differed from the measured ones by a median 59%, with one sign wrong, and 5 of 14 elements' signs were wrong too. For equal times the compounds' differed by 57%, with no sign wrong. With the phonons' own scattering they differed by 39%, with no sign wrong, in the 14 that gave a value. Most of the measurements are of films or were read off figures, and three doubtful ones were left out. Other studies of three of our worst misses, which we looked for only afterwards, differ from those used by up to tenfold and lie nearer to ours, so these figures may overstate our errors up to twofold.", "series": ["Crystals in Cmcm with 2 Ca, 4 Sn and 2 X in the primitive cell: Hall coefficients"], "doubts": ["Some of these results are doubtful; see the notes after them."], "with_the_phonons'_scattering": "Its phonons weren't calculated, so its stability is unchecked too.", "Hall_coefficient_at_295_K_for_assumed_scattering_1e-10_m3_C": {"r²SCAN": {"equal_mean_free_paths": {"field along a": -2.04, "field along b": 3.95, "field along c": 2.89, "mean": 1.6}, "equal_relaxation_times": {"field along a": 1.93, "field along b": 3.72, "field along c": 4.69, "mean": 3.44}}, "PBEsol": {"equal_mean_free_paths": {"field along a": -1.26, "field along b": 4.05, "field along c": 2.3, "mean": 1.7}, "equal_relaxation_times": {"field along a": 1.85, "field along b": 3.57, "field along c": 4.24, "mean": 3.22}}, "LAK": {"equal_mean_free_paths": {"field along a": -2.0, "field along b": 4.34, "field along c": 3.03, "mean": 1.79}, "equal_relaxation_times": {"field along a": 2.39, "field along b": 4.39, "field along c": 4.96, "mean": 3.91}}, "HSE06": {"equal_mean_free_paths": {"field along a": -2.09, "field along b": 3.79, "field along c": 2.65, "mean": 1.45}, "equal_relaxation_times": {"field along a": 1.78, "field along b": 3.77, "field along c": 4.53, "mean": 3.36}}, "r²SCAN with spin–orbit coupling": {"equal_mean_free_paths": {"field along a": -2.03, "field along b": 3.9, "field along c": 2.89, "mean": 1.59}, "equal_relaxation_times": {"field along a": 2.25, "field along b": 3.96, "field along c": 4.66, "mean": 3.62}}}, "its_mean_for_equal_paths": {"sign": "All 5 methods with a value have it positive, though they share that assumption.", "range_across_methods_1e-10_m3_C": 0.34, "as_percent_of_their_mean_size": 21.0}, "from_that_mean": {"r²SCAN": {"sign": "as of holes", "Hall_density_1e22_per_cm3": 3.91, "Hall_density_per_atom": 0.908, "Hall_mobility_for_each_nm_of_path_cm2_V_s": 0.891}, "PBEsol": {"sign": "as of holes", "Hall_density_1e22_per_cm3": 3.68, "Hall_density_per_atom": 0.855, "Hall_mobility_for_each_nm_of_path_cm2_V_s": 0.999}, "LAK": {"sign": "as of holes", "Hall_density_1e22_per_cm3": 3.48, "Hall_density_per_atom": 0.81, "Hall_mobility_for_each_nm_of_path_cm2_V_s": 0.977}, "HSE06": {"sign": "as of holes", "Hall_density_1e22_per_cm3": 4.3, "Hall_density_per_atom": 0.999, "Hall_mobility_for_each_nm_of_path_cm2_V_s": 0.819}, "r²SCAN with spin–orbit coupling": {"sign": "as of holes", "Hall_density_1e22_per_cm3": 3.93, "Hall_density_per_atom": 0.914, "Hall_mobility_for_each_nm_of_path_cm2_V_s": 0.867}}, "by_band_in_r²SCAN_for_equal_paths": {"about": "The bands near the Fermi level, upwards in energy, but for those with next to no part. Two that a screw axis sticks together on a face of the zone count as one.", "bands": [{"percent_of_the_conductivity": 5.8, "part_of_the_mean_Hall_coefficient_1e-10_m3_C": 0.877}, {"percent_of_the_conductivity": 48.1, "part_of_the_mean_Hall_coefficient_1e-10_m3_C": 3.53}, {"percent_of_the_conductivity": 46.1, "part_of_the_mean_Hall_coefficient_1e-10_m3_C": -2.81}]}, "magnetoresistance": {"about": "The rise of the resistivity in a field, in % and to no finer than 0.001, for equal paths. It depends only on the field times the path. A mean is over fields and currents along x, y and z. These values have no lab check.", "transverse_mean": {"r²SCAN": {"100 T nm": 1.8, "1000 T nm": 37.0}, "PBEsol": {"100 T nm": 2.0, "1000 T nm": 39.0}, "LAK": {"100 T nm": 1.8, "1000 T nm": 37.0}, "HSE06": {"100 T nm": 1.8, "1000 T nm": 38.0}, "r²SCAN with spin–orbit coupling": {"100 T nm": 1.7, "1000 T nm": 36.0}}, "longitudinal_mean": {"r²SCAN": {"100 T nm": 0.68, "1000 T nm": 15.0}, "PBEsol": {"100 T nm": 0.83, "1000 T nm": 17.0}, "LAK": {"100 T nm": 0.63, "1000 T nm": 14.0}, "HSE06": {"100 T nm": 0.69, "1000 T nm": 15.0}, "r²SCAN with spin–orbit coupling": {"100 T nm": 0.58, "1000 T nm": 14.0}}, "in_r²SCAN_at_100_T_nm": {"field along x": {"current along x": 0.89, "current along y": 2.6, "current along z": 2.7}, "field along y": {"current along x": 0.89, "current along y": 0.52, "current along z": 1.3}, "field along z": {"current along x": 1.3, "current along y": 1.9, "current along z": 0.64}}}, "Fermi_surface": {"r²SCAN": {"rho_lambda_1e-16_ohm_m2": {"along a": 20.2, "along b": 19.1, "along c": 15.3, "mean": 17.9}, "mean_speed_1e5_m_s": 8.3, "ballistic_conductance_1e15_S_m2": {"(001)": 0.429, "(100)": 0.359, "(010)": 0.373, "(110)": 0.377, "(101)": 0.411, "(011)": 0.453, "(111)": 0.416}}, "PBEsol": {"rho_lambda_1e-16_ohm_m2": {"along a": 19.4, "along b": 18.0, "along c": 14.4, "mean": 17.0}, "mean_speed_1e5_m_s": 7.9, "ballistic_conductance_1e15_S_m2": {"(001)": 0.457, "(100)": 0.377, "(010)": 0.397, "(110)": 0.397, "(101)": 0.432, "(011)": 0.48, "(111)": 0.438}}, "LAK": {"rho_lambda_1e-16_ohm_m2": {"along a": 20.7, "along b": 19.5, "along c": 15.6, "mean": 18.3}, "mean_speed_1e5_m_s": 8.37, "ballistic_conductance_1e15_S_m2": {"(001)": 0.419, "(100)": 0.35, "(010)": 0.365, "(110)": 0.367, "(101)": 0.403, "(011)": 0.443, "(111)": 0.406}}, "HSE06": {"rho_lambda_1e-16_ohm_m2": {"along a": 20.1, "along b": 18.4, "along c": 15.3, "mean": 17.7}, "mean_speed_1e5_m_s": 9.34, "ballistic_conductance_1e15_S_m2": {"(001)": 0.432, "(100)": 0.36, "(010)": 0.384, "(110)": 0.382, "(101)": 0.413, "(011)": 0.457, "(111)": 0.419}}, "r²SCAN with spin–orbit coupling": {"rho_lambda_1e-16_ohm_m2": {"along a": 20.6, "along b": 19.5, "along c": 15.6, "mean": 18.3}, "mean_speed_1e5_m_s": 8.1, "ballistic_conductance_1e15_S_m2": {"(001)": 0.419, "(100)": 0.354, "(010)": 0.368, "(110)": 0.369, "(101)": 0.405, "(011)": 0.443, "(111)": 0.408}}}, "at_0_K": {"Hall_coefficient_1e-10_m3_C": {"r²SCAN": {"equal_mean_free_paths": {"field along a": -2.34, "field along b": 3.75, "field along c": 2.86, "mean": 1.42}, "equal_relaxation_times": {"field along a": 1.87, "field along b": 3.74, "field along c": 4.61, "mean": 3.4}}}, "largest_change_of_a_component_with_finer_meshes_and_sheets_in_r²SCAN": {"equal_mean_free_paths": {"1e-10_m3_C": 0.003, "percent_of_the_largest_component": 0.1}, "equal_relaxation_times": {"1e-10_m3_C": 0.008, "percent_of_the_largest_component": 0.2}}}, "second_code": {"method": "VASP 6.6.1's PBEsol bands on the same structure, interpolated by BoltzTraP2 and summed at 295 K by our own code. That interpolation converges slowly where bands cross, so its values on a coarser mesh are given too.", "Hall_coefficient_1e-10_m3_C_from_4641_distinct_k_points": {"equal_mean_free_paths": {"field along a": -2.76, "field along b": 3.28, "field along c": 2.35, "mean": 0.954}, "equal_relaxation_times": {"field along a": 0.569, "field along b": 3.34, "field along c": 4.13, "mean": 2.68}}, "Hall_coefficient_1e-10_m3_C_from_2080_distinct_k_points": {"equal_mean_free_paths": {"field along a": -1.32, "field along b": 3.2, "field along c": 2.21, "mean": 1.36}, "equal_relaxation_times": {"field along a": 1.68, "field along b": 3.18, "field along c": 4.21, "mean": 3.03}}, "largest_difference_from_dft's_PBEsol_as_percent_of_its_largest_component": {"equal_mean_free_paths": 37.0, "equal_relaxation_times": 30.0}}, "copper_calculated_likewise": {"Hall_coefficient_at_295_K_1e-10_m3_C": {"with_the_phonons'_scattering": {"r²SCAN": -0.399, "PBEsol": -0.389, "RPBE": -0.477}, "equal_mean_free_paths": {"r²SCAN": -0.357, "PBEsol": -0.358, "LAK": -0.35, "HSE06": -0.375}, "equal_relaxation_times": {"r²SCAN": -0.452, "PBEsol": -0.453, "LAK": -0.444, "HSE06": -0.472}}, "transverse_magnetoresistance_at_100_T_nm_percent": {"r²SCAN": 0.027, "PBEsol": 0.027, "LAK": 0.027, "HSE06": 0.028}}, "structure_in_r²SCAN": {"conventional_cell": {"lengths_A": [4.4488, 11.2351, 7.439], "angles_deg": [90.0, 90.0, 90.0]}, "primitive_vectors_A": [[2.2244, -5.6175, 0.0], [2.2244, 5.6175, 0.0], [0.0, 0.0, 7.439]], "fractional_sites": [["Ca", 0.9305, 0.0695, 0.25], ["Ca", 0.0695, 0.9305, 0.75], ["Pd", 0.2028, 0.7972, 0.25], ["Pd", 0.7972, 0.2028, 0.75], ["Sn", 0.6418, 0.3582, 0.0454], ["Sn", 0.3582, 0.6418, 0.5454], ["Sn", 0.6418, 0.3582, 0.4546], ["Sn", 0.3582, 0.6418, 0.9546]]}, "notes_on_the_results": {"doubts": ["For a field along at least one axis, the Hall coefficient's sign depends on the scattering.", "In r²SCAN its bands' parts of the mean Hall coefficient for equal paths nearly cancel, so unequal scattering could change even its sign."]}, "run_times": ["r²SCAN relaxation of the crystal, with a search for lower electronic states, in our DFT code (8 atoms): 193 s on 32 vCPUs (Intel Xeon).", "r²SCAN Fermi sheets at 295 K, with their orbits in a magnetic field, in our DFT code (8 atoms): 178 s on 16 vCPUs (AMD EPYC 9R45).", "r²SCAN Fermi sheets at 0 K, with their orbits in a magnetic field, in our DFT code, 2 runs (8 atoms): 54 to 120 s each on 16 vCPUs (AMD EPYC 9755, Intel Xeon).", "PBEsol Fermi sheets at 295 K, with their orbits in a magnetic field, in our DFT code (8 atoms): 353 s on 16 vCPUs (Intel Xeon).", "LAK Fermi sheets at 295 K, with their orbits in a magnetic field, in our DFT code (8 atoms): 175 s on 16 vCPUs (Intel Xeon).", "HSE06 Fermi sheets at 295 K, with their orbits in a magnetic field, in our DFT code (8 atoms): 482 s on 16 vCPUs (AMD EPYC 9755).", "r²SCAN with spin–orbit coupling Fermi sheets at 295 K, with their orbits in a magnetic field, in our DFT code, in which at least one calculation stopped for want of memory: 422 s on 16 vCPUs (Intel Xeon).", "r²SCAN with spin–orbit coupling Fermi sheets at 295 K, with their orbits in a magnetic field, in our DFT code (8 atoms): 142 s on 16 vCPUs (Intel Xeon).", "r²SCAN with spin–orbit coupling Fermi sheets at 295 K, for the sum over their triangles, in our DFT code (8 atoms): 164 s on 16 vCPUs (Intel Xeon)."]}